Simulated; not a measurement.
{"formula": "Sc6Sb2As3Te", "space_group": "C2/m", "property": "Bader charges", "method": {"name": "r²SCAN, with Bader's analysis of the density", "program": "our DFT code", "known_error": "In our tests on over 100 crystals, our DFT code's and VASP's mean charges of an element differed by 0.01 e in the median, and by about 0.3 e at most, in perchlorates, where our DFT code's match a calculation with all the electrons."}, "notes": ["A Bader charge is not an oxidation state: in a salt it's usually smaller, and in an alloy it also counts how the atoms share the space.", "Our own script averages the atoms' charges, and gives any maximum of the density on a bond between two like atoms of a non-metal or metalloid to those atoms.", "Electrons between the atoms, as in an electride, count as an atom's unless the density has a maximum there.", "The values leave out spin–orbit coupling."], "values": {"mean_charges_e": {"Sc": 1.63, "Sb": -1.56, "As": -1.78, "Te": -1.31}, "mean_basin_volumes_Å3": {"Sc": 11.7, "Sb": 36.8, "As": 31.5, "Te": 36.3}}, "structure": {"cell": {"a": 17.551, "b": 3.993, "c": 8.067, "beta": 103.99}, "sites": [["Sc", "4i", 0.1625, 0, 0.0948], ["Sc", "4i", 0.174, 0, 0.5737], ["Sc", "4i", 0.4955, 0, 0.7689], ["Sb", "4i", 0.3337, 0, 0.1674], ["As", "2a", 0, 0, 0], ["As", "4i", 0.3346, 0, 0.6663], ["Te", "2c", 0, 0, 0.5]], "relaxed_in": "r²SCAN", "starting_structure": "a calculated one from the Alexandria database"}, "ground_state": {"method": "r²SCAN", "program": "our DFT code", "energy_above_hull_meV_per_atom": 21, "magnetic_order": "none"}, "run_times": {"this_property": ["Our DFT code, r²SCAN single point with Bader charges (12 atoms, 405 k-points): 33 s on 16 vCPUs (Intel Xeon)."]}}